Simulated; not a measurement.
{"formula": "Ba4In6O13", "space_group": "Iba2", "property": "surface energy and band edges", "of": {"face": "(1 3 0)", "termination": "O, with InO at 0.15 Å, O at 0.31 Å and Ba at 0.55 Å beneath it as cut"}, "method": {"name": "r²SCAN on a slab, with HSE06 for the band edges that are marked so", "program": "dft", "known_error": "In our tests on ten faces, ionisation energies were on average 0.4 eV off in HSE06 and 0.8 in r²SCAN, and up to 1.1 and 1.7 too low (MgO), and seven faces' affinities 0.3 and 0.4 eV off on average, and up to 0.9 and 1.2; the surface energy is untested."}, "notes": ["Those differ slightly, which adds to the error of any difference between the runs, and can by itself fail a check.", "The band edges are the crystal's own, and leave out the face's states in the gap.", "The cut parts a slightly buckled plane of atoms, and a face that ends in the whole plane can have very different values.", "The cut breaks 11.6 Ba–O (2.75 to 3.17 Å) and 10.0 In–O (2.04 to 2.42 Å) bonds per nm², for the two new faces together.", "The slab is bare and stoichiometric. A learned potential (PET-OMat) chose its cut and starting positions, from which r²SCAN relaxed it, with its middle held. A reconstruction may have been missed.", "The remaining notes are on the crystal's structure and ground state.", "The gap of an oxide of Zn, Cd, In or tetravalent Sn in r²SCAN is often half the real one."], "structure": {"cell": {"a": 11.88, "b": 21.009, "c": 5.822}, "sites": [["Ba", "8c", 0.1234, 0.3362, 0], ["Ba", "8c", 0.1313, 0.1559, 0.007], ["In", "8c", 0.1061, 0.4523, 0.5023], ["In", "8c", 0.124, 0.2471, 0.5014], ["In", "8c", 0.1284, 0.0368, 0.5635], ["O", "4a", 0, 0, 0.2895], ["O", "8c", 0.0035, 0.2404, 0.7581], ["O", "8c", 0.0774, 0.4545, 0.8696], ["O", "8c", 0.117, 0.3547, 0.4813], ["O", "8c", 0.1322, 0.1319, 0.4981], ["O", "8c", 0.2195, 0.0351, 0.8968], ["O", "8c", 0.2492, 0.2472, 0.2497]], "relaxed_in": "r²SCAN", "starting_structure": "a calculated one from the Materials Project", "slab": {"atoms": 138, "thickness_A": 18.1, "surface_cell": {"a": 5.82, "b": 20.89, "gamma": 82.0}}}, "values": {"surface_energy_J_per_m2": 1.24, "ionisation_energy_eV": 4.74, "electron_affinity_eV": 3.86, "ionisation_energy_hse06_eV": 5.24, "electron_affinity_hse06_eV": 3.59, "gap_at_face_eV": 0.63, "filled_surface_states_above_valence_top_eV": 0.26, "tensile_surface_stress_averaged_over_directions_N_per_m": -0.4, "outer_atoms_move_out_from_slab_middle_A": {"O": 0.16}}, "ground_state": {"method": "r²SCAN", "program": "dft", "energy_above_hull_meV_per_atom": 32, "magnetic_order": "none"}, "run_times": {"this_property": ["The learned potential PET-OMat, first guess at the structure, which DFT may not use (46 atoms): 11 s on 4 vCPUs (AMD EPYC).", "The learned potential PET-OMat, screening and relaxations of candidate slabs, 4 runs: from 3.3 min (at most 128 atoms, 1 face) to 12 min (at most 200 atoms, 8 faces) on 16 vCPUs (AMD EPYC), summing to 27 min.", "r²SCAN relaxation in a fixed cell, 8 runs (8 k-points, cell with vacuum): from 38 s (46 atoms, 5 steps) to 6.5 min (138 atoms, 9 steps) on 16 vCPUs (AMD EPYC), summing to 26 min.", "r²SCAN single point, 14 runs: from 28 s (46 atoms, 15 k-points, cell with vacuum) to 3.0 min (138 atoms, 10 k-points, cell with vacuum) on 16 vCPUs (AMD EPYC), summing to 20 min.", "r²SCAN single point (46 atoms, 6 k-points, cell with vacuum): 40 s on 4 vCPUs (AMD EPYC).", "r²SCAN single point with band energies, 6 runs: from 23 s (46 atoms, 45 k-points, bands at 1 k-point) to 6.5 min (138 atoms, 10 k-points, bands at 14 k-points, cell with vacuum) on 16 vCPUs (AMD EPYC), summing to 22 min.", "HSE06 single point (46 atoms, 16 k-points): 49 s on 32 vCPUs (AMD EPYC).", "HSE06 single point, 2 runs (92 atoms, 3 k-points, cell with vacuum): 29 to 32 min each on 32 vCPUs (AMD EPYC).", "HSE06 single point, 2 runs (cell with vacuum): 16 min (46 atoms, 6 k-points) and 88 min (92 atoms, 3 k-points) on 16 vCPUs (AMD EPYC).", "Together these used 86 vCPU-hours.", "These runs were for 4 cuts of its faces together."]}}